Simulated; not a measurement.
{"formula": "Sr3Zr2O7", "space_group": "I4/mmm", "property": "large polarons", "method": {"name": "r²SCAN, by Fröhlich's model and Feynman's solution of it, from the band masses, the Born charges and the vibrations at Γ", "program": "dft", "known_error": "In our tests on six simple semiconductors and halides, the electrons' coupling lay within 20% of the value that follows from measurements in five (listed by Devreese, arXiv:cond-mat/0004497) and was half of it in CuCl (whose measured phonon we took from memory), and holes, edges of d or f bands and compounds of Pb, Bi or Po weren't tested."}, "notes": ["The remaining notes are on the crystal's structure and ground state.", "The gap in r²SCAN is typically 20 to 30% too narrow, by our tests."], "caution": "Some of these results are doubtful; see the notes after them.", "structure": {"cell": {"a": 4.138, "c": 20.958}, "sites": [["Sr", "2a", 0, 0, 0], ["Sr", "4e", 0, 0, 0.1863], ["Zr", "4e", 0, 0, 0.3999], ["O", "2b", 0, 0, 0.5], ["O", "4e", 0, 0, 0.3007], ["O", "8g", 0, 0.5, 0.0982]], "relaxed_in": "r²SCAN", "starting_structure": "a calculated one from the Materials Project"}, "values": {"electron_frohlich_coupling": null, "electron_polaron_binding_meV": null, "electron_polaron_mass_m_e": null, "hole_frohlich_coupling": null, "hole_polaron_binding_meV": null, "hole_polaron_mass_m_e": null, "mean_longitudinal_polar_phonon_meV": null}, "ground_state": {"method": "r²SCAN", "program": "dft", "energy_above_hull_meV_per_atom": 37, "magnetic_order": "none"}, "notes_on_the_results": {"notes": ["A vibration at Γ is imaginary, at 32i cm⁻¹, so the crystal would distort. That vibration's kinetic energy is 56% Sr and 41% O. The model can't be solved with that vibration. ε∞, which doesn't depend on the vibrations, is 3.99.", "The remaining notes are on the crystal's structure and ground state.", "Another structure of this formula, one built by analogy in space group Ccce, lies 21 meV per atom below the crystal."]}, "run_times": {"this_property": ["r²SCAN DFPT Γ-point phonons, permittivity and Born charges with their ground state (12 atoms, 64 k-points, further k-points of its own for the field's response): 23 s on 16 vCPUs (AMD EPYC).", "r²SCAN single point with band energies, 3 runs (12 atoms, 64 k-points): from 5 s (bands at 5 k-points) to 12 s (bands at 42 k-points) on 4 vCPUs (AMD EPYC), summing to 26 s.", "Together these used 7.9 vCPU-minutes."]}}